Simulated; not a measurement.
{"formula": "Ba2PtHfO6", "space_group": "Fm-3m", "property": "lattice thermal conductivity", "of": {"temperature_K": 600}, "method": {"name": "the phonons' Boltzmann equation with three-phonon, four-phonon and isotope scattering, and wave-like tunnelling between branches, on forces from r²SCAN", "program": "The DFT code, phono3py 4.13 and FourPhonon 1.3, with our own scripts for the force constants", "known_error": "In our test of r²SCAN near 300 K on 44 crystals that are bonded in three dimensions, it lay typically 13% above single crystals' measured values and 50% above polycrystals', and one in ten was off by a factor of 2."}, "notes": ["The crystal is taken as perfectly ordered, and any mixing of its elements on one kind of site, as in a solid solution, would usually lower the conductivity, and greatly if their masses differ widely.", "The conductivity is a mean over directions, for the perfect lattice as it is at 0 K, whether or not that survives to this temperature.", "The force constants were fitted to the forces in 52 randomly displaced supercells, with Born charges found by perturbation theory with r²SCAN.", "The strongest bonds set the cubic forces' share, which says little of a loosely held atom.", "The carriers' medians are weighted by the heat that each mode carries, and that of the free path needn't be the product of the other two. These medians follow whichever modes still carry the heat, so more scattering can raise them.", "Branches are counted from the lowest at each wavevector.", "The phonons' mesh has 729 wavevectors, and a listed mode's share of the heat is that of all its equivalent wavevectors together. The modes nearest Γ also stand for the longer waves that the mesh misses, so their shares, and those of the lowest frequencies, depend on the mesh.", "Tunnelling between branches is in the conductivity, and is left out of the shares of the heat and of the medians.", "Wavevectors q are in the reciprocal axes of the conventional cell.", "The values leave out spin–orbit coupling.", "The remaining notes are on the crystal's structure and ground state.", "In our tests on compounds of Rh, Ir, Pd, Pt or Au with oxygen or a halogen, the gap in r²SCAN was typically 30 to 50% narrower than HSE06's, which may itself be too wide.", "With spin–orbit coupling a gap in r²SCAN is usually too narrow, so it needn't be nearer the real one than the gap without."], "structure": {"cell": {"a": 8.187}, "sites": [["Ba", "8c", 0.25, 0.25, 0.25], ["Pt", "4a", 0, 0, 0], ["Hf", "4b", 0.5, 0.5, 0.5], ["O", "24e", 0.2474, 0, 0]], "relaxed_in": "r²SCAN", "starting_structure": "a calculated one from the Alexandria database"}, "values": {"conductivity_W_per_m_K": 4.3, "isotopically_pure_conductivity_W_per_m_K": 4.3, "conductivity_in_100_nm_grains_W_per_m_K": 3.4, "frequency_below_which_heat_is_carried_in_100_nm_grains_cm-1": {"50%": 89, "90%": 277}, "percent_of_heat_by_the_lowest_three_branches_in_100_nm_grains": 52, "lattice_thermal_diffusivity_mm2_per_s": 1.5, "isochoric_heat_capacity_MJ_per_m3_K": 2.84, "heat_carriers": {"median_free_path_nm": 11, "median_speed_km_per_s": 2.8, "median_lifetime_ps": 5.1, "percent_of_heat_capacity_that_carries_half_the_heat": 1.4}, "frequency_below_which_heat_is_carried_cm-1": {"50%": 78, "90%": 237}, "percent_of_heat_by_frequency_cm-1": {"0 to 50": 31, "50 to 100": 30, "100 to 150": 15, "150 to 200": 11, "200 to 250": 5, "250 to 300": 2, "300 to 350": 3, "over 350": 4}, "percent_of_heat_by_branch": {"1": 20, "2": 18, "3": 23, "4": 2, "5": 1, "6": 2, "7 to 30": 34}, "modes_that_carry_the_most_heat": [{"branch": 3, "at": "q = (1/9, 1/9, 1/9)", "equivalent_wavevectors": 8, "frequency_cm-1": 44, "speed_km_per_s": 5.5, "lifetime_ps": 18, "percent_of_heat": 8.6}, {"branch": 2, "at": "q = (1/9, 1/9, 1/9)", "equivalent_wavevectors": 8, "frequency_cm-1": 28, "speed_km_per_s": 3.4, "lifetime_ps": 26, "percent_of_heat": 4.8}, {"branch": 1, "at": "q = (1/9, 1/9, 1/9)", "equivalent_wavevectors": 8, "frequency_cm-1": 28, "speed_km_per_s": 3.4, "lifetime_ps": 26, "percent_of_heat": 4.8}, {"branch": 3, "at": "q = (1/3, 1/9, 1/9)", "equivalent_wavevectors": 24, "frequency_cm-1": 85, "speed_km_per_s": 5.0, "lifetime_ps": 5.1, "percent_of_heat": 4.4}, {"branch": 3, "at": "q = (2/9, 2/9, 0)", "equivalent_wavevectors": 12, "frequency_cm-1": 72, "speed_km_per_s": 5.3, "lifetime_ps": 7.4, "percent_of_heat": 3.8}, {"branch": 3, "at": "q = (2/9, 0, 0)", "equivalent_wavevectors": 6, "frequency_cm-1": 55, "speed_km_per_s": 5.8, "lifetime_ps": 9.4, "percent_of_heat": 3.6}, {"branch": 1, "at": "q = (2/9, 0, 0)", "equivalent_wavevectors": 6, "frequency_cm-1": 28, "speed_km_per_s": 3.0, "lifetime_ps": 24, "percent_of_heat": 2.4}, {"branch": 2, "at": "q = (2/9, 0, 0)", "equivalent_wavevectors": 6, "frequency_cm-1": 28, "speed_km_per_s": 3.0, "lifetime_ps": 24, "percent_of_heat": 2.4}], "heat_capacity_weighted_anharmonic_linewidth_percent_of_frequency": 3.5, "cubic_forces_at_classical_thermal_displacements_percent_of_harmonic": 20, "four_phonon_percent_of_heat_carrying_phonons_scattering": 11, "tunnelling_percent_of_conductivity": 11}, "ground_state": {"method": "r²SCAN", "program": "dft", "energy_above_hull_meV_per_atom": 0, "magnetic_order": "none"}, "notes_on_the_results": {"notes": ["The conductivity would be 11% higher without four-phonon scattering, and 1% higher in the relaxation-time approximation.", "Our own correction for the longest sound waves, which phono3py's mesh samples poorly, gives 12% of the conductivity.", "The grains' walls are taken to scatter every phonon. The conductivity in grains includes 0.48 W/(m K) of tunnelling, which was calculated again with the walls' scattering added to the modes' widths.", "Tunnelling isn't calculated again for the mean values without four-phonon scattering and with one isotope of each element, but is held at 0.48 W/(m K).", "By the fitted force constants, the lowest optical mode at Γ is 121 cm⁻¹, with 100% of its kinetic energy on Ba; and the lowest mode of the waves that double the cell, at L, is 87 cm⁻¹, moving the atoms mostly across the wavevector, with 72% of its kinetic energy on Ba and 26% on Hf. A mode can be low because its atoms are heavy, so these shares needn't show which atom is held most loosely.", "A separate calculation of its harmonic spectrum, by frozen waves, found no imaginary mode at its own wavevectors."]}, "run_times": {"this_property": ["Drawing of randomly displaced supercells: 1 s on 4 vCPUs (AMD EPYC).", "r²SCAN single point, 34 runs: from 12 s (30 atoms, 9 k-points) to 46 s (40 atoms, 12 k-points) on 4 vCPUs, summing to 16 min.", "r²SCAN single point, 22 runs (50 atoms): from 6 s (2×2×2 k-mesh) to 12 s (9 k-points) on 16 vCPUs (AMD EPYC), summing to 3.5 min.", "r²SCAN DFPT permittivity and Born charges with their ground state (10 atoms, 5×5×5 k-mesh, 7×7×7 k-mesh for the density and further k-points of its own for the field's response): 52 s on 4 vCPUs (AMD EPYC).", "phono3py and FourPhonon, phonon Boltzmann transport with three-phonon scattering and randomly sampled four-phonon processes, after a fit of force constants to given forces (10 atoms, 729 three-phonon q-points): 55 s on 16 vCPUs (AMD EPYC).", "Together these used 2.3 vCPU-hours."]}}